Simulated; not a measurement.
{"formula": "ScNiIrAl", "space_group": "F-43m", "property": "magnetic ground state among collinear orders", "method": {"name": "r²SCAN", "program": "dft", "known_error": "On metals of V to Ni other than oxides and halides in our tests, it told rightly whether a magnet has a net moment or is an antiferromagnet in 82 of 96, made strong magnets' net moments 14% too large on average, and gave moments to 13 of 22 that have no magnetic order. Its competing phases and elements may have used any of our builds. Put on one zero, their energies agreed within 0.13 meV per atom in nine of ten, but about one magnetic run in fifty ended in another state."}, "notes": ["The moments are spins alone, and a site's is that within a sphere whose radius is about 0.4 of its atom's shortest bond.", "The values with spin–orbit coupling rest on a further run, with no atom moved and the spins started along c. All the others leave it out.", "Moments that are too large can reverse the polarisation's sign, as they do in iron.", "In our tests r²SCAN made most magnetic metals' net moments too large, a few by over half. A weak moment can be several times too large, and even a large one may not be real."], "caution": "Some of these results are doubtful; see the notes after them.", "values": {"magnetic_order": "ferromagnetic", "kind_of_order_is_decided_in_this_method": true, "net_moment_μB_per_formula_unit": 0.25, "magnetisation_T": 0.05, "site_moments_μB": {"Ni": 0.22, "Ir": 0.06}, "spin_polarisation_at_fermi_level_percent": -26, "with_spin_orbit": {"sizes_of_spin_moments_μB": {"Ni": 0.32}, "net_spin_moment_μB_per_formula_unit": 0.36}, "without_it_on_the_same_k_points": {"sizes_of_spin_moments_μB": {"Ni": 0.28}, "net_spin_moment_μB_per_formula_unit": 0.31}}, "structure": {"cell": {"a": 6.131}, "sites": [["Sc", "4a", 0, 0, 0], ["Ni", "4c", 0.25, 0.25, 0.25], ["Ir", "4d", 0.75, 0.75, 0.75], ["Al", "4b", 0.5, 0.5, 0.5]], "relaxed_in": "r²SCAN", "starting_structure": "a calculated one from the Alexandria database"}, "ground_state": {"method": "r²SCAN", "program": "dft", "energy_above_hull_meV_per_atom": 53}, "notes_on_the_results": {"notes": ["The polarisation is averaged over about 0.1 eV, and is negative since it favours the minority spin.", "DFT often gives a metal weak moments that the real one lacks, so this one's may not be real.", "This is the lowest state found from four collinear starts."]}}